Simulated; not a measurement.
{"material": "amorphous SiO₂/largely crystalline HfO₂ with an oxide layer of 75% Rb and 25% Ta", "family": "dipole layers between amorphous silica and largely crystalline hafnia", "design": {"dopant": "Ta", "codopant": "Rb", "share": 75}, "added_cations_1e14_per_cm2": {"Rb": 5.44, "Ta": 1.81}, "method": "Learned potentials made this structure. NEP89 quenched the two films, and PET-MAD relaxed them, and then, with every mass set to 25 u, melted the middle of the stack at 5000 K, held it at 3200 K for 4.5 ps, cooled it to 1400 K in 9 ps and then to 100 K, and relaxed it. r²SCAN at 500 eV (PAW, Γ point, dipole correction) then relaxed it for up to 12 steps, towards 0.12 eV/Å. Atoms tagged 0 stayed where the potentials put them, and those tagged 2 moved as one body. The undoped stacks' and crystalline oxides' values were calculated beforehand in the DFT code, with the same PAW files. A threshold shift is the vacuum step of a blank, which is the same stack with a layer of HfO₂, less this stack's.", "check_against_measurements": "This method missed its check: for six elements, differences between mean shifts were 0.32 V off, where 0.25 was allowed and predicting no change gives 0.44. That supports a large change's direction, and not its size. The other quantities are unchecked. No measured shift was compared for Rb.", "limits": "There is no silicon channel, gate metal or fixed charge, and the layer was put at the interface by hand. The potentials have no explicit long-range electrostatics. PET-MAD's energies favour large dipoles more than r²SCAN's do, so it probably exaggerates differences between layers. The slab's free faces can set its gap. The melt's height is fixed by an assumed volume for each oxide, which the added thickness mostly repeats.", "note": "This is one small glass. Its step scatters from glass to glass by 0.6 to 1.2 V, depending on the layer, so only the mean of many is a prediction. A state's shares are as the DFT code divides it among the atoms, and another division would give other shares.", "zero_of_the_shifts": "The blank only adds HfO₂ to HfO₂, which should shift nothing, yet its vacuum step lies 0.26 ± 0.05 V from that of the stack with no layer, for an unknown cause. So the zero of these shifts is unsure by about that much, and those from the blank were mostly more negative than the measured ones.", "threshold_shift_of_all_cells_V": {"mean": -1.514, "standard_error": 0.102, "cells": 122, "mean_from_the_stack_with_no_layer": -1.242}, "r2SCAN": {"vacuum_step_hafnia_less_silica_eV": 2.246, "slab_gap_eV": 1.969, "highest_filled_state_shares": {"O": 0.95, "Si": 0.0, "Hf": 0.05, "Ta": 0.0, "Rb": 0.0}, "lowest_empty_state_shares": {"O": 0.72, "Si": 0.26, "Hf": 0.0, "Ta": 0.0, "Rb": 0.02}, "threshold_shift_V": -3.536, "largest_force_left_eV_per_angstrom": 0.052, "dopants": {"Rb": {"effective_coordination_number": 6.02, "oxygen_bond_angstrom": 2.905, "share_of_its_oxygens_on_Si": 0.47, "share_of_its_oxygens_on_Hf": 0.5}, "Ta": {"effective_coordination_number": 4.24, "oxygen_bond_angstrom": 1.906, "share_of_its_oxygens_on_Si": 0.33, "share_of_its_oxygens_on_Hf": 0.44}}, "Si_O_Si_bridges": 45, "oxygens_on_one_Si": 6, "O_O_bonds": 0}, "structure_from_the_learned_potentials": {"cell_angstrom": [10.5, 10.5, 30.0], "elements": "O Si O Si O O O Si Si Si Si O O O O O O O Si O O O O O O O O Si Si O O O Si Si Si Si O O O O O Si O Si Si O O Si O O O Si Si Si O O Si O O O O O O O O O O Si Si O O Si O O O Hf Hf O O O O Hf Hf O O Hf O O O Hf Hf O Hf O O O O O O Hf Hf Hf O Hf Hf O O O O O O O O O Hf Hf Hf O O O O Hf Hf O O O Hf O O Hf O Hf Hf O Hf O O O O Hf O O O O O Ta Rb Rb O O Ta Rb O O Rb Rb O O O Rb", "tags": "0001110010001000011100110010001011000011000011100001111111001111101111101221112211222212211111211122221112111111111222212222221111212121221222221111111111111111", "positions_angstrom": [[5.39, 8.342, 6.087], [2.246, 3.444, 6.171], [2.34, 6.485, 8.155], [0.829, 8.988, 11.344], [9.028, 5.135, 10.942], [5.637, 6.581, 12.791], [1.194, 2.421, 5.453], [0.856, 8.887, 6.669], [7.779, 4.318, 10.296], [4.861, 2.137, 6.785], [2.404, 6.354, 6.526], [0.125, 1.775, 7.778], [9.998, 9.167, 10.431], [1.341, 10.381, 6.232], [5.27, 7.155, 8.403], [6.27, 3.005, 6.797], [5.158, 4.375, 8.646], [2.99, 4.004, 10.111], [1.078, 1.498, 11.498], [3.124, 7.017, 12.371], [3.773, 2.955, 5.878], [7.704, 4.504, 8.681], [1.448, 6.173, 14.349], [4.179, 4.384, 12.589], [3.962, 6.274, 6.157], [1.108, 8.76, 8.267], [2.072, 8.352, 10.438], [6.443, 4.4, 7.65], [5.823, 9.786, 6.701], [7.312, 9.922, 6.112], [7.58, 1.733, 12.911], [1.628, 7.661, 5.931], [5.74, 4.977, 12.534], [8.376, 1.603, 11.56], [0.986, 2.712, 8.758], [5.941, 8.342, 9.258], [6.418, 5.698, 6.658], [5.719, 9.681, 8.329], [1.351, 10.44, 11.857], [0.617, 7.916, 12.506], [4.353, 1.982, 8.337], [0.433, 1.247, 6.275], [5.031, 0.62, 6.227], [8.786, 10.09, 6.664], [1.576, 6.598, 12.847], [5.115, 8.174, 10.692], [2.892, 10.035, 14.766], [1.553, 7.498, 9.168], [9.752, 8.802, 6.402], [9.444, 0.815, 5.813], [1.853, 4.984, 5.836], [3.408, 3.381, 11.598], [0.078, 5.211, 10.44], [4.586, 7.699, 12.218], [8.031, 0.18, 10.844], [2.198, 2.476, 12.223], [4.442, 10.046, 14.411], [4.66, 2.555, 10.84], [0.121, 3.906, 9.406], [8.699, 10.322, 8.28], [7.53, 8.379, 9.632], [6.442, 4.821, 11.072], [10.025, 1.811, 11.803], [0.294, 6.582, 9.617], [1.471, 1.678, 9.922], [2.088, 3.343, 7.77], [1.045, 5.366, 11.767], [8.599, 9.629, 9.746], [4.282, 3.253, 9.373], [7.966, 2.736, 10.492], [5.059, 0.984, 13.884], [5.295, 6.881, 6.801], [6.349, 8.998, 18.562], [7.91, 0.54, 24.543], [7.582, 9.29, 22.729], [4.762, 9.821, 17.569], [10.255, 2.456, 20.243], [1.134, 7.642, 20.695], [10.351, 0.544, 24.492], [5.054, 9.296, 22.533], [3.643, 6.423, 19.688], [0.72, 3.047, 17.202], [1.22, 4.04, 23.018], [2.659, 4.038, 24.544], [5.1, 7.544, 24.491], [9.056, 5.79, 24.118], [8.285, 2.28, 19.709], [7.91, 4.04, 24.547], [2.333, 2.29, 22.73], [1.667, 10.093, 16.447], [5.364, 5.596, 20.103], [0.967, 4.006, 20.929], [4.273, 2.554, 17.478], [6.323, 0.505, 20.922], [2.66, 0.539, 24.544], [0.715, 1.306, 16.047], [5.128, 3.092, 15.769], [1.14, 6.453, 18.233], [7.582, 2.291, 22.731], [3.805, 5.789, 24.119], [3.806, 9.288, 24.118], [6.47, 4.041, 23.019], [1.126, 9.414, 18.526], [0.294, 5.656, 19.927], [0.12, 9.402, 20.292], [2.332, 9.29, 22.73], [2.577, 3.549, 17.366], [3.336, 0.748, 17.217], [6.332, 7.438, 20.84], [3.871, 9.39, 19.53], [5.643, 1.2, 18.333], [6.472, 4.091, 20.963], [5.06, 3.659, 18.978], [10.488, 4.711, 16.203], [6.383, 2.307, 20.033], [1.219, 0.54, 23.019], [9.056, 2.29, 24.12], [10.351, 4.045, 24.488], [10.305, 2.297, 22.534], [7.616, 2.003, 15.556], [7.911, 7.54, 24.544], [1.22, 7.54, 23.016], [9.055, 9.29, 24.119], [2.66, 7.538, 24.542], [10.304, 9.299, 22.532], [10.304, 5.798, 22.533], [5.557, 9.245, 20.456], [8.972, 6.26, 20.0], [0.721, 0.666, 20.932], [2.452, 7.815, 18.887], [2.332, 5.788, 22.73], [7.89, 7.461, 18.907], [6.47, 7.54, 23.018], [6.384, 6.145, 18.545], [6.469, 0.539, 23.018], [10.239, 4.054, 18.785], [7.583, 5.789, 22.732], [10.351, 7.545, 24.489], [3.279, 8.48, 17.148], [3.805, 2.289, 24.12], [5.055, 2.295, 22.536], [5.1, 4.044, 24.491], [5.101, 0.541, 24.49], [5.054, 5.798, 22.534], [6.556, 4.178, 13.653], [6.309, 2.359, 14.427], [7.828, 4.267, 17.332], [3.892, 0.06, 10.475], [5.428, 9.625, 15.641], [0.556, 8.488, 15.902], [10.312, 6.678, 15.973], [9.639, 4.005, 13.776], [8.916, 7.135, 17.237], [9.184, 6.627, 14.595], [7.823, 8.809, 13.948], [3.686, 5.873, 16.032], [0.35, 1.64, 18.586], [8.818, 9.137, 19.678], [4.735, 9.036, 13.1], [8.589, 0.272, 17.443]]}, "structure_after_r2SCAN": {"cell_angstrom": [10.5, 10.5, 30.0], "elements": "O Si O Si O O O Si Si Si Si O O O O O O O Si O O O O O O O O Si Si O O O Si Si Si Si O O O O O Si O Si Si O O Si O O O Si Si Si O O Si O O O O O O O O O O Si Si O O Si O O O Hf Hf O O O O Hf Hf O O Hf O O O Hf Hf O Hf O O O O O O Hf Hf Hf O Hf Hf O O O O O O O O O Hf Hf Hf O O O O Hf Hf O O O Hf O O Hf O Hf Hf O Hf O O O O Hf O O O O O Ta Rb Rb O O Ta Rb O O Rb Rb O O O Rb", "tags": "0001110010001000011100110010001011000011000011100001111111001111101111101221112211222212211111211122221112111111111222212222221111212121221222221111111111111111", "positions_angstrom": [[5.39, 8.342, 6.087], [2.246, 3.444, 6.171], [2.34, 6.485, 8.155], [0.869, 8.953, 11.342], [9.034, 5.112, 10.934], [5.704, 6.464, 12.757], [1.194, 2.421, 5.453], [0.856, 8.887, 6.669], [7.813, 4.255, 10.289], [4.861, 2.137, 6.785], [2.404, 6.354, 6.526], [0.125, 1.775, 7.778], [10.018, 9.129, 10.436], [1.341, 10.381, 6.232], [5.27, 7.155, 8.403], [6.27, 3.005, 6.797], [5.158, 4.375, 8.646], [3.004, 4.006, 10.118], [1.108, 1.462, 11.466], [3.194, 6.924, 12.229], [3.773, 2.955, 5.878], [7.704, 4.504, 8.681], [1.696, 6.084, 14.314], [4.21, 4.311, 12.621], [3.962, 6.274, 6.157], [1.108, 8.76, 8.267], [2.107, 8.361, 10.406], [6.443, 4.4, 7.65], [5.823, 9.786, 6.701], [7.312, 9.922, 6.112], [7.586, 1.779, 12.791], [1.628, 7.661, 5.931], [5.792, 4.856, 12.575], [8.406, 1.57, 11.482], [0.986, 2.712, 8.758], [5.941, 8.342, 9.258], [6.418, 5.698, 6.658], [5.719, 9.681, 8.329], [1.387, 10.412, 11.833], [0.719, 7.865, 12.495], [4.353, 1.982, 8.337], [0.433, 1.247, 6.275], [5.031, 0.62, 6.227], [8.786, 10.09, 6.664], [1.679, 6.54, 12.824], [5.17, 8.134, 10.688], [3.018, 9.898, 14.758], [1.553, 7.498, 9.168], [9.752, 8.802, 6.402], [9.444, 0.815, 5.813], [1.853, 4.984, 5.836], [3.42, 3.365, 11.603], [0.084, 5.208, 10.45], [4.667, 7.586, 12.205], [8.025, 0.14, 10.805], [2.217, 2.439, 12.205], [4.559, 9.922, 14.404], [4.672, 2.553, 10.826], [0.121, 3.906, 9.406], [8.699, 10.322, 8.28], [7.549, 8.348, 9.564], [6.476, 4.661, 11.102], [10.05, 1.749, 11.741], [0.297, 6.576, 9.612], [1.506, 1.672, 9.894], [2.088, 3.343, 7.77], [1.076, 5.33, 11.746], [8.619, 9.586, 9.741], [4.288, 3.245, 9.377], [8.072, 2.674, 10.354], [5.118, 0.863, 13.79], [5.295, 6.881, 6.801], [6.57, 8.681, 18.402], [8.293, 0.201, 24.392], [7.964, 8.951, 22.578], [4.96, 9.584, 17.521], [10.576, 2.121, 20.129], [1.446, 7.309, 20.564], [10.733, 0.206, 24.341], [5.436, 8.957, 22.382], [3.933, 6.15, 19.553], [0.946, 2.815, 17.089], [1.602, 3.701, 22.867], [3.042, 3.7, 24.394], [5.483, 7.205, 24.34], [9.438, 5.451, 23.967], [8.57, 1.929, 19.621], [8.292, 3.701, 24.396], [2.715, 1.951, 22.579], [1.795, 9.928, 16.476], [5.621, 5.256, 20.04], [1.322, 3.665, 20.764], [4.436, 2.296, 17.542], [6.678, 0.134, 20.775], [3.042, 0.2, 24.393], [0.848, 1.099, 15.898], [5.3, 2.874, 15.835], [1.384, 6.192, 18.078], [7.965, 1.952, 22.58], [4.187, 5.45, 23.968], [4.188, 8.949, 23.967], [6.852, 3.702, 22.868], [1.366, 9.121, 18.446], [0.602, 5.348, 19.837], [0.358, 9.05, 20.214], [2.714, 8.951, 22.579], [2.793, 3.336, 17.251], [3.5, 0.511, 17.24], [6.672, 7.124, 20.686], [4.125, 9.108, 19.451], [5.886, 0.941, 18.262], [6.876, 3.802, 20.811], [5.18, 3.338, 19.074], [10.703, 4.489, 16.096], [6.655, 1.982, 20.006], [1.601, 0.201, 22.868], [9.438, 1.951, 23.969], [10.733, 3.706, 24.338], [10.687, 1.958, 22.383], [7.735, 1.7, 15.438], [8.293, 7.201, 24.393], [1.602, 7.201, 22.865], [9.438, 8.951, 23.968], [3.042, 7.199, 24.391], [10.686, 8.96, 22.382], [10.686, 5.46, 22.382], [5.835, 8.914, 20.336], [9.291, 5.967, 19.859], [1.016, 0.317, 20.77], [2.725, 7.531, 18.777], [2.715, 5.449, 22.579], [8.11, 7.143, 18.85], [6.852, 7.201, 22.867], [6.646, 5.773, 18.463], [6.851, 0.2, 22.867], [10.494, 3.75, 18.685], [7.965, 5.45, 22.581], [10.733, 7.206, 24.338], [3.526, 8.228, 17.04], [4.187, 1.95, 23.969], [5.437, 1.957, 22.385], [5.482, 3.705, 24.34], [5.483, 0.202, 24.339], [5.436, 5.46, 22.384], [6.576, 4.087, 13.724], [6.382, 2.199, 14.428], [8.098, 3.926, 17.331], [4.117, 0.067, 10.994], [5.613, 9.532, 15.565], [0.694, 8.327, 15.852], [10.548, 6.468, 15.937], [9.689, 3.837, 13.777], [9.099, 6.891, 17.123], [9.46, 6.418, 14.511], [8.238, 8.765, 14.525], [3.93, 5.603, 16.001], [0.692, 1.346, 18.442], [9.056, 8.828, 19.576], [4.811, 8.899, 13.098], [8.748, 0.085, 17.498]]}, "run_times": ["melt and quench of 2 cells with the learned potential PET-MAD, 64 runs (160 atoms): 2,483 to 6,581 s each on 4 vCPUs (AMD EPYC, Intel Xeon).", "r²SCAN relaxation, 122 runs (160 atoms): 119 to 1,539 s each on 16 vCPUs (AMD EPYC, Intel Xeon).", "HSE06 single point, 3 runs (160 atoms): 380 to 467 s each on 16 vCPUs (AMD EPYC)."]}